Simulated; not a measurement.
{"fragment": "SiHF3", "formula": "SiHF3", "face": "CoSi₂(110)", "about": "Part of a network of reactions for the thermal atomic layer deposition of CoSi2 on itself. The slab was cut from the crystal at rev-vdW-DF2's lattice (a = 5.349 Å), and is 7.6 Å thick, with its lowest 60% of atoms held and Co and Si outermost. In rev-vdW-DF2 its surface energy is 16% above that of the lowest face that was tried, (111), at chemical potentials midway between those of the film's equilibria with its two neighbouring solids. In rev-vdW-DF2's tests of this slab with Cl, CO and an adatom, a finer k-mesh than the energies' moved an energy of adsorption by up to 0.03 eV (1.8%), a wider cell (where the site was the same) by 0.02 eV (1.3%), and more held layers by 0.03 eV (1.8%), where the percentages are of those energies' mean size.", "method": "Plane-wave PAW DFT. rev-vdW-DF2 made the structures and vibrations, from starts that learned potentials proposed, and r²SCAN+rVV10, optB88-vdW and RPBE are single points on those structures. optB88-vdW is close kin to rev-vdW-DF2, so their agreement shows little, and RPBE has no dispersion, so it binds large fragments too weakly. A star marks what is adsorbed. Each fragment is alone in its cell on a clean face, where a film that grows is crowded and rough. Energies are electronic, with no zero-point energy unless they say so. The slab is Co30Si60, with its lowest 54 atoms held, in a cell of 1.21 nm² by 25 Å, with a dipole correction. Its k-mesh is 2×2 shifted for structures and 3×3 shifted for energies, which are extrapolated from a Gaussian smearing of 0.2 eV. Each energy had a search for lower electronic states. rev-vdW-DF2's also tested for a magnet, and the other methods have spin only where it found one. Free molecules and solids were relaxed in rev-vdW-DF2 too, in cells and meshes of their own, and each method has one cutoff for them and the slab. Atoms count as bonded within 1.22 times the sum of their covalent radii plus 0.1 Å, and hollows of different stacking aren't told apart. Wavenumbers are with the slab held still, so by the reduced mass the stretch of a bond to one of its atoms is too low, by up to about half where that atom is much the lighter.", "search": "The learned potential PET-MAD relaxed 112 starts, which were made by bringing the free molecule down onto the face, so a form that lies behind a barrier isn't among them. It then tried 64 changes to the lowest. Another learned potential relaxed 144 more starts. DFT relaxed 5 of the proposed structures.", "known_errors": ["Against 9 binding energies of H, O and small molecules on Ru, Rh and Ir, derived from measurements, the mean absolute error was 0.33 eV (29% of the mean size) in rev-vdW-DF2, 0.49 (43%) in r²SCAN+rVV10, 0.33 (29%) in optB88-vdW and 0.29 (25%) in RPBE. In rev-vdW-DF2, all of them were too strong. RPBE's error is mostly that of NH₃ and two alkanes, which it binds too weakly or not at all. In rev-vdW-DF2, 7 differences between them of over 0.2 eV (0.61 on average) were 25% off, and 100% had the right sign. So rev-vdW-DF2 missed our pass mark (0.2 eV and 25%, with differences under 50% off and 85% right in sign). Trends between faces are barely tested. No measured case had a halogen, a precursor or a large ligand, or was on Mo or a compound.", "A random 75 early fragments were searched again, about three times as hard and from another seed. In rev-vdW-DF2 that found a state over 0.1 eV lower (3% of a mean formation energy) in 6 of them, by at most 0.8 eV. The larger ones among them had had about 50 to 65 starts on PET-MAD, where later ones have 112."], "first_starts_that_became_something_else_on_PET-MAD": {"SiF3* + H*": 22}, "adsorption_energy_eV": {"reaction": "SiHF3(g) → SiHF3*", "rev-vdW-DF2": -0.22, "r²SCAN+rVV10": -0.29, "optB88-vdW": -0.29, "RPBE": 0.07, "range": "0.36 eV, 166% of their mean size (0.07 eV without RPBE)", "signs": "differ, but only by RPBE's"}, "formation_energy_eV": {"reaction": "3 HF(g) + SiH4(g) → SiHF3* + 3 H2(g)", "rev-vdW-DF2": -4.13, "r²SCAN+rVV10": -4.44, "optB88-vdW": -4.36, "RPBE": -3.45, "range": "0.99 eV, 24% of their mean size (0.31 eV without RPBE)", "signs": "agree"}, "desorption": {"about": "Whole, by detailed balance with an ideal gas, assuming that every collision sticks with no barrier, on 15 sites a nm². It may react sooner. The adsorbate's atoms vibrate harmonically on a rigid slab, with imaginary modes and those under 50 cm⁻¹ raised to that, which understates the entropy of what is loosely bound.", "°C": [200, 300, 400], "rev-vdW-DF2_zero_point_change_on_adsorbing_eV": 0.02, "free_energy_of_adsorption_at_10_Pa_eV": {"rev-vdW-DF2": [0.88, 1.09, 1.3], "r²SCAN+rVV10": [0.81, 1.02, 1.23], "optB88-vdW": [0.81, 1.02, 1.23]}, "log10_rate_constant_per_s": {"rev-vdW-DF2": [13.3, 13.5, 13.6], "r²SCAN+rVV10": [12.5, 12.9, 13.1], "optB88-vdW": [12.6, 12.9, 13.1], "range": [0.8, 0.6, 0.5]}, "unbound_at_this_structure_or_too_weakly_bound_for_a_rate_in": ["RPBE"]}, "in_rev-vdW-DF2": {"bonded": "no bond to the slab", "bonds_to_the_slab_Å": "none, and the nearest contact is 3.06 Å", "own_bonds_Å": {"F1–Si2": 1.59, "Si2–H3": 1.47, "Si2–F4": 1.59, "Si2–F5": 1.58}, "bader_charge_e": -0.05, "bader_charges_e": {"F1": -0.85, "Si2": 3.15, "H3": -0.65, "F4": -0.86, "F5": -0.84}, "work_function_eV": {"clean": 5.09, "with_it": 5.23}, "largest_move_of_a_slab_atom_Å": 0.09, "wavenumbers_cm-1": "13 18 25 35 36 51 286 290 396 795 800 806 931 949 2290", "poses_and_their_eV_above_it_on_the_structures_mesh": [["no bond to the slab", 0.0], ["no bond to the slab", 0.02]], "structure_Å": "F1 0.00 0.00 3.62; Si2 -0.52 1.49 3.73; H3 0.40 2.43 3.07; F4 -1.97 1.55 3.07; F5 -0.68 1.85 5.27"}, "run_times": ["a search for a fragment's poses with the learned potential PET-MAD (95 atoms): 859 s on 16 vCPUs (AMD EPYC).", "relaxations with a learned potential, and not DFT (95 atoms): 20 s on one shared H100.", "rev-vdW-DF2 relaxation of a slab, 6 runs (90 to 95 atoms): 25 to 510 s each on 16 vCPUs (AMD EPYC, Intel Xeon).", "rev-vdW-DF2 single point on a slab, with a search for lower electronic states, 3 runs (90 to 95 atoms): 59 to 470 s each on 16 vCPUs (AMD EPYC, Intel Xeon).", "r²SCAN+rVV10 single point on a slab, with a search for lower electronic states, 2 runs (90 to 95 atoms): 132 to 386 s each on 16 vCPUs (AMD EPYC, Intel Xeon).", "optB88-vdW single point on a slab, with a search for lower electronic states, 2 runs (90 to 95 atoms): 67 to 154 s each on 16 vCPUs (Intel Xeon).", "RPBE single point on a slab, with a search for lower electronic states, 2 runs (90 to 95 atoms): 38 to 118 s each on 16 vCPUs (AMD EPYC, Intel Xeon).", "rev-vdW-DF2 force constants of an adsorbate by finite differences in the DFT code (95 atoms): 391 s on 16 vCPUs (AMD EPYC)."]}